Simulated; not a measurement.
{"material": "amorphous SiO₂/largely crystalline HfO₂ with an oxide layer of 75% Mo and 25% Ba", "family": "dipole layers between amorphous silica and largely crystalline hafnia", "design": {"dopant": "Mo", "codopant": "Ba", "share": 25}, "added_cations_1e14_per_cm2": {"Ba": 1.81, "Mo": 5.44}, "method": "Learned potentials made this structure. NEP89 quenched the two films, and PET-MAD relaxed them, and then, with every mass set to 25 u, melted the middle of the stack at 5000 K, held it at 3200 K for 4.5 ps, cooled it to 1400 K in 9 ps and then to 100 K, and relaxed it. r²SCAN at 500 eV (PAW, Γ point, dipole correction) then relaxed it for up to 12 steps, towards 0.12 eV/Å. Atoms tagged 0 stayed where the potentials put them, and those tagged 2 moved as one body. The undoped stacks' and crystalline oxides' values were calculated beforehand in the DFT code, with the same PAW files. A threshold shift is the vacuum step of a blank, which is the same stack with a layer of HfO₂, less this stack's.", "check_against_measurements": "This method missed its check: for six elements, differences between mean shifts were 0.32 V off, where 0.25 was allowed and predicting no change gives 0.44. That supports a large change's direction, and not its size. The other quantities are unchecked. No measured shift was compared for Ba. No measured shift was compared for Mo.", "limits": "There is no silicon channel, gate metal or fixed charge, and the layer was put at the interface by hand. The potentials have no explicit long-range electrostatics. PET-MAD's energies favour large dipoles more than r²SCAN's do, so it probably exaggerates differences between layers. The slab's free faces can set its gap. The melt's height is fixed by an assumed volume for each oxide, which the added thickness mostly repeats.", "note": "This is one small glass. Its step scatters from glass to glass by 0.6 to 1.2 V, depending on the layer, so only the mean of many is a prediction. A state's shares are as the DFT code divides it among the atoms, and another division would give other shares.", "zero_of_the_shifts": "The blank only adds HfO₂ to HfO₂, which should shift nothing, yet its vacuum step lies 0.26 ± 0.05 V from that of the stack with no layer, for an unknown cause. So the zero of these shifts is unsure by about that much, and those from the blank were mostly more negative than the measured ones.", "threshold_shift_of_all_cells_V": {"mean": -0.727, "standard_error": 0.089, "cells": 125, "mean_from_the_stack_with_no_layer": -0.458}, "r2SCAN": {"vacuum_step_hafnia_less_silica_eV": -1.441, "slab_gap_eV": 1.982, "highest_filled_state_shares": {"O": 0.95, "Si": 0.03, "Hf": 0.0, "Mo": 0.0, "Ba": 0.02}, "lowest_empty_state_shares": {"O": 0.39, "Si": 0.01, "Hf": 0.03, "Mo": 0.57, "Ba": 0.0}, "threshold_shift_V": -0.021, "largest_force_left_eV_per_angstrom": 0.104, "dopants": {"Ba": {"effective_coordination_number": 4.93, "oxygen_bond_angstrom": 2.636, "share_of_its_oxygens_on_Si": 0.18, "share_of_its_oxygens_on_Hf": 0.36}, "Mo": {"effective_coordination_number": 4.16, "oxygen_bond_angstrom": 1.802, "share_of_its_oxygens_on_Si": 0.04, "share_of_its_oxygens_on_Hf": 0.69}}, "Si_O_Si_bridges": 47, "oxygens_on_one_Si": 2, "O_O_bonds": 0}, "structure_from_the_learned_potentials": {"cell_angstrom": [10.5, 10.5, 31.0], "elements": "O Si O O O O O O O O O O O Si Si Si O O Si Si O O O O Si Si O Si Si O Si O Si O O O O Si O Si Si O O O Si O O O O O Si O O O O O O O Si O Si O Si O O Si Si Si Si O O O Hf O O Hf Hf O O O O O O O O O O O O Hf O O O Hf O Hf O O O O O O Hf O Hf O O Hf Hf Hf O O Hf O O O Hf Hf O O O O Hf O Hf Hf O Hf O Hf O Hf O O Hf Hf O O O Hf O O O Hf O O O O O O Mo Ba O O O O O O O O Mo O O Mo O Mo O Ba Mo Mo O O", "tags": "0110011100010000110011011111000110010011100000101001011000011110001100111112112222211121222111121121222111221121222211221121212211222112221112121111111111111111111111111111", "positions_angstrom": [[9.02, 7.674, 6.318], [9.139, 8.838, 12.191], [3.584, 7.524, 10.641], [6.569, 7.898, 8.928], [5.704, 0.952, 7.97], [5.247, 9.189, 12.075], [7.134, 6.222, 13.013], [2.706, 1.68, 9.96], [7.184, 9.766, 6.38], [5.627, 4.313, 5.752], [6.888, 3.154, 7.637], [1.198, 2.968, 11.626], [9.786, 10.264, 6.278], [10.114, 6.482, 6.656], [3.222, 9.884, 6.598], [6.782, 3.162, 6.008], [0.238, 5.135, 12.519], [1.146, 6.611, 14.324], [4.653, 4.762, 7.018], [9.652, 3.538, 6.293], [5.756, 6.028, 10.642], [9.601, 7.501, 13.032], [3.261, 10.345, 8.15], [5.718, 2.693, 10.039], [5.866, 5.723, 12.239], [2.226, 6.77, 10.207], [1.83, 9.75, 10.318], [0.492, 6.695, 12.806], [9.175, 4.836, 8.915], [6.327, 1.685, 5.518], [5.993, 0.391, 6.446], [6.944, 10.129, 10.288], [1.639, 9.774, 11.944], [0.166, 2.249, 6.151], [3.303, 5.57, 6.593], [1.109, 7.269, 11.375], [5.41, 5.811, 7.984], [2.508, 6.942, 7.01], [2.706, 8.769, 12.694], [5.434, 2.666, 11.648], [7.708, 8.876, 9.592], [2.224, 7.022, 8.603], [3.272, 8.268, 6.518], [9.987, 6.098, 8.248], [8.67, 9.215, 6.809], [1.891, 0.118, 5.977], [8.67, 8.247, 10.747], [4.352, 3.371, 7.854], [6.123, 1.27, 12.194], [10.084, 5.055, 5.846], [0.534, 0.724, 6.68], [9.896, 4.345, 10.254], [1.067, 7.062, 6.299], [2.123, 0.737, 12.43], [5.875, 4.062, 12.346], [8.748, 9.251, 8.43], [8.274, 3.358, 5.437], [9.363, 3.619, 7.876], [5.638, 2.512, 8.443], [3.861, 2.651, 12.026], [6.506, 10.214, 11.859], [4.576, 6.654, 12.825], [0.722, 4.408, 11.154], [4.597, 10.316, 5.878], [0.81, 0.624, 8.31], [6.348, 6.304, 9.184], [2.483, 2.022, 11.539], [4.072, 8.046, 12.116], [2.168, 0.381, 9.2], [7.698, 5.417, 9.179], [3.932, 8.966, 15.191], [1.986, 5.156, 10.418], [6.428, 7.406, 18.772], [6.741, 0.82, 21.027], [7.138, 8.721, 22.014], [1.982, 0.815, 25.131], [2.532, 2.041, 21.142], [2.144, 1.082, 19.433], [3.731, 7.214, 25.562], [3.731, 10.021, 25.503], [7.23, 10.023, 25.511], [7.233, 1.964, 25.561], [3.732, 4.772, 25.508], [7.19, 3.485, 21.921], [1.446, 3.969, 14.97], [4.233, 0.929, 21.298], [8.972, 4.818, 23.555], [2.461, 4.553, 17.338], [8.981, 7.54, 23.747], [8.981, 0.818, 25.133], [5.48, 10.066, 23.549], [0.087, 8.788, 21.877], [5.829, 7.905, 16.888], [1.553, 5.264, 21.427], [3.455, 6.017, 21.195], [1.982, 6.066, 25.135], [7.265, 5.69, 17.825], [5.74, 0.861, 18.293], [8.971, 10.067, 23.549], [3.398, 6.235, 15.657], [7.23, 4.774, 25.516], [5.481, 4.818, 23.554], [5.483, 0.816, 25.134], [7.238, 2.667, 19.278], [5.547, 5.75, 21.658], [5.574, 4.583, 20.066], [3.732, 1.962, 25.561], [0.233, 3.402, 24.035], [7.76, 0.483, 19.27], [3.203, 7.796, 19.95], [1.979, 4.814, 23.552], [3.317, 0.866, 17.022], [3.734, 8.652, 24.032], [1.983, 2.287, 23.743], [5.482, 7.539, 23.749], [1.979, 10.062, 23.548], [5.445, 9.634, 21.264], [8.9, 4.492, 21.324], [0.23, 10.022, 25.5], [0.233, 7.214, 25.561], [5.231, 3.909, 17.467], [8.99, 9.616, 20.322], [0.232, 8.651, 24.031], [3.693, 8.689, 21.818], [7.232, 3.407, 24.038], [5.643, 2.506, 20.968], [7.233, 7.216, 25.563], [3.733, 3.403, 24.035], [8.304, 10.452, 17.364], [8.808, 7.85, 21.387], [0.234, 1.963, 25.56], [8.98, 6.068, 25.138], [5.484, 2.29, 23.749], [0.23, 3.695, 21.909], [10.185, 6.319, 18.801], [5.483, 6.067, 25.139], [8.982, 2.291, 23.747], [0.231, 4.772, 25.506], [4.35, 6.52, 18.562], [3.694, 4.618, 18.917], [7.55, 6.071, 21.615], [1.982, 7.536, 23.745], [9.38, 4.524, 19.333], [7.231, 8.656, 24.035], [7.842, 9.707, 12.703], [9.039, 8.772, 15.238], [0.034, 9.691, 12.244], [6.68, 9.282, 19.381], [1.59, 6.42, 19.549], [4.154, 9.574, 19.37], [3.987, 0.769, 18.569], [8.188, 6.267, 15.06], [0.866, 0.913, 21.684], [0.146, 5.637, 16.832], [8.464, 7.225, 19.445], [3.927, 3.399, 21.953], [7.865, 3.352, 16.589], [2.069, 3.852, 20.083], [1.463, 9.112, 19.767], [4.153, 2.575, 19.396], [9.668, 9.505, 16.66], [2.811, 8.303, 17.582], [10.21, 8.141, 17.715], [6.935, 3.906, 17.913], [9.917, 0.981, 19.357], [0.306, 10.23, 20.489], [0.427, 0.144, 16.301], [0.66, 2.438, 17.606], [1.673, 5.421, 15.792], [4.021, 7.826, 16.418], [10.2, 6.182, 21.22], [5.434, 7.47, 20.554]]}, "structure_after_r2SCAN": {"cell_angstrom": [10.5, 10.5, 31.0], "elements": "O Si O O O O O O O O O O O Si Si Si O O Si Si O O O O Si Si O Si Si O Si O Si O O O O Si O Si Si O O O Si O O O O O Si O O O O O O O Si O Si O Si O O Si Si Si Si O O O Hf O O Hf Hf O O O O O O O O O O O O Hf O O O Hf O Hf O O O O O O Hf O Hf O O Hf Hf Hf O O Hf O O O Hf Hf O O O O Hf O Hf Hf O Hf O Hf O Hf O O Hf Hf O O O Hf O O O Hf O O O O O O Mo Ba O O O O O O O O Mo O O Mo O Mo O Ba Mo Mo O O", "tags": "0110011100010000110011011111000110010011100000101001011000011110001100111112112222211121222111121121222111221121222211221121212211222112221112121111111111111111111111111111", "positions_angstrom": [[9.02, 7.674, 6.318], [9.144, 8.905, 12.152], [3.589, 7.539, 10.63], [6.569, 7.898, 8.928], [5.704, 0.952, 7.97], [5.279, 9.168, 12.063], [7.119, 6.265, 13.01], [2.67, 1.701, 9.955], [7.184, 9.766, 6.38], [5.627, 4.313, 5.752], [6.888, 3.154, 7.637], [1.189, 3.016, 11.66], [9.786, 10.264, 6.278], [10.114, 6.482, 6.656], [3.222, 9.884, 6.598], [6.782, 3.162, 6.008], [0.314, 5.236, 12.567], [1.25, 6.979, 14.236], [4.653, 4.762, 7.018], [9.652, 3.538, 6.293], [5.747, 6.037, 10.64], [9.595, 7.576, 13.006], [3.261, 10.345, 8.15], [5.718, 2.699, 10.037], [5.864, 5.738, 12.237], [2.224, 6.799, 10.2], [1.857, 9.759, 10.32], [0.52, 6.815, 12.777], [9.175, 4.836, 8.915], [6.327, 1.685, 5.518], [5.993, 0.391, 6.446], [6.929, 10.148, 10.263], [1.66, 9.805, 11.937], [0.166, 2.249, 6.151], [3.303, 5.57, 6.593], [1.096, 7.351, 11.323], [5.41, 5.811, 7.984], [2.508, 6.942, 7.01], [2.736, 8.808, 12.687], [5.421, 2.691, 11.64], [7.695, 8.889, 9.579], [2.224, 7.022, 8.603], [3.272, 8.268, 6.518], [9.987, 6.098, 8.248], [8.67, 9.215, 6.809], [1.891, 0.118, 5.977], [8.666, 8.278, 10.734], [4.352, 3.371, 7.854], [6.089, 1.281, 12.182], [10.084, 5.055, 5.846], [0.534, 0.724, 6.68], [9.896, 4.4, 10.284], [1.067, 7.062, 6.299], [2.125, 0.772, 12.425], [5.874, 4.08, 12.336], [8.748, 9.251, 8.43], [8.274, 3.358, 5.437], [9.363, 3.619, 7.876], [5.638, 2.512, 8.443], [3.847, 2.692, 12.007], [6.495, 10.239, 11.833], [4.557, 6.659, 12.818], [0.722, 4.465, 11.192], [4.597, 10.316, 5.878], [0.81, 0.624, 8.31], [6.348, 6.304, 9.184], [2.466, 2.059, 11.531], [4.08, 8.053, 12.099], [2.168, 0.381, 9.2], [7.698, 5.417, 9.179], [4.066, 9.824, 15.076], [1.988, 5.196, 10.449], [6.683, 8.4, 18.668], [7.009, 1.749, 20.944], [7.394, 9.677, 21.977], [2.255, 1.811, 25.093], [2.843, 3.0, 21.07], [2.543, 2.089, 19.312], [4.004, 8.21, 25.524], [4.004, 11.017, 25.465], [7.502, 11.019, 25.473], [7.505, 2.96, 25.523], [4.004, 5.767, 25.47], [7.487, 4.434, 21.916], [1.754, 4.547, 15.086], [4.516, 1.892, 21.28], [9.244, 5.814, 23.517], [2.872, 5.28, 17.292], [9.253, 8.535, 23.709], [9.253, 1.813, 25.095], [5.752, 11.062, 23.512], [0.376, 9.744, 21.825], [5.983, 8.869, 16.811], [1.846, 6.228, 21.351], [3.722, 7.023, 21.171], [2.254, 7.062, 25.097], [7.631, 6.785, 17.747], [6.088, 1.803, 18.17], [9.243, 11.063, 23.511], [3.492, 7.155, 15.661], [7.502, 5.77, 25.478], [5.753, 5.814, 23.516], [5.755, 1.812, 25.097], [7.568, 3.568, 19.324], [5.801, 6.796, 21.64], [5.906, 5.574, 20.106], [4.004, 2.958, 25.523], [0.505, 4.398, 23.997], [8.057, 1.422, 19.175], [3.451, 8.76, 19.888], [2.252, 5.809, 23.515], [3.677, 1.756, 16.928], [4.006, 9.648, 23.994], [2.255, 3.283, 23.706], [5.754, 8.535, 23.712], [2.251, 11.058, 23.51], [5.729, 10.592, 21.204], [9.138, 5.472, 21.34], [0.502, 11.017, 25.463], [0.505, 8.21, 25.523], [5.8, 4.916, 17.565], [9.227, 10.667, 20.377], [0.505, 9.647, 23.993], [3.966, 9.657, 21.76], [7.504, 4.403, 24.0], [5.952, 3.459, 20.972], [7.506, 8.211, 25.526], [4.005, 4.399, 23.997], [8.623, 11.182, 17.298], [9.076, 8.838, 21.348], [0.506, 2.958, 25.522], [9.253, 7.064, 25.1], [5.756, 3.285, 23.711], [0.497, 4.691, 21.855], [10.398, 7.247, 18.774], [5.755, 7.063, 25.101], [9.254, 3.287, 23.709], [0.503, 5.768, 25.468], [4.59, 7.467, 18.506], [4.09, 5.524, 18.857], [7.823, 7.065, 21.608], [2.254, 8.532, 23.708], [9.304, 5.531, 19.286], [7.504, 9.652, 23.997], [7.846, 9.762, 12.671], [9.046, 9.279, 15.179], [0.045, 9.743, 12.211], [6.958, 10.25, 19.314], [1.833, 7.39, 19.504], [4.458, 10.541, 19.313], [4.346, 1.712, 18.491], [8.127, 6.767, 15.05], [1.15, 1.91, 21.576], [0.471, 6.333, 16.9], [8.765, 8.293, 19.406], [4.202, 4.362, 21.918], [8.406, 4.357, 16.722], [2.436, 4.83, 20.047], [1.726, 10.1, 19.691], [4.566, 3.508, 19.35], [9.825, 10.147, 16.446], [3.052, 9.319, 17.562], [10.525, 8.903, 17.551], [7.508, 4.945, 18.053], [10.258, 1.851, 19.174], [0.565, 11.197, 20.426], [0.567, 0.696, 15.844], [1.194, 2.867, 17.173], [1.922, 6.071, 15.821], [4.179, 8.753, 16.362], [10.449, 7.122, 21.081], [5.7, 8.451, 20.462]]}, "run_times": ["melt and quench of 2 cells with the learned potential PET-MAD, 64 runs (172 atoms): 2,215 to 5,011 s each on 4 vCPUs (AMD EPYC, Intel Xeon).", "r²SCAN relaxation, 128 runs (172 atoms): 112 to 2,247 s each on 16 vCPUs (AMD EPYC, Intel Xeon).", "HSE06 single point, 4 runs (172 atoms): 556 to 752 s each on 16 vCPUs (AMD EPYC, Intel Xeon)."]}